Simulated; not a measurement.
{"series": "Permittivity and gap: a (hkl) superlattice of rutile TiO₂ and ZrO₂, with 3 and 3 planes of cations in turn, stress-free", "what_changes": "the layers' plane", "about": "These values are gathered from the members' own records, and the series may have further members that aren't given here. A pair of members is compared in the methods that have both. The methods disagree on it if two put it in opposite orders, each by more than any stated margin, and it's otherwise too close to tell if one is within that margin. Signs are counted likewise. A percentage is null where the mean size is within the margin. Agreement between methods doesn't show that they're right.", "quantities": [{"quantity": "1000 over the static permittivity normal to the layers", "methods_and_checks": ["DFT in VASP at 0 K, in small ordered cells, from structures that the learned potential PET-MAD proposed. Each functional has its own relaxations. A ferroelectric cell's permittivity is that of one frozen domain. So a dopant or strain that makes it more polar can lower it here, and yet raise it at room temperature, by bringing the Curie point nearer. No such permittivity has a check against measurements. Of the checks against measurements that bear on such cells, r²SCAN+rVV10 passed 1 and missed 2, as the members' records say. None was of a superlattice. Undoped rutile TiO₂ is much too soft here. Its permittivity in r²SCAN+rVV10 is about 270 along a and 440 along c, against a measured 90 and 167 at room temperature, and 115 and 251 at 4 K (Samara and Peercy). So it probably turns polar too readily with strain or dopants. In PBEsol even the stress-free crystal distorts, by its vibration at (½, ½, ¼), which the real one doesn't."], "members": [{"note": "By formal charges, its ions' shifts give a polarisation in µC/cm² of 7.3 in r²SCAN+rVV10, 7.9 in PBEsol and 5.2 in the LDA. Its own record lists a doubt.", "r²SCAN+rVV10": 12.7, "PBEsol": 12.0, "LDA": 14.3}, {"note": "By formal charges, its ions' shifts give a polarisation in µC/cm² of 21.2 in r²SCAN+rVV10, 23.2 in PBEsol and 20.2 in the LDA. Its own record lists a doubt.", "r²SCAN+rVV10": 22.5, "PBEsol": 22.0, "LDA": 22.7}]}, {"quantity": "1000 over the mean static permittivity", "methods_and_checks": ["DFT in VASP at 0 K, in small ordered cells, from structures that the learned potential PET-MAD proposed. Each functional has its own relaxations. A ferroelectric cell's permittivity is that of one frozen domain. So a dopant or strain that makes it more polar can lower it here, and yet raise it at room temperature, by bringing the Curie point nearer. No such permittivity has a check against measurements. Of the checks against measurements that bear on such cells, r²SCAN+rVV10 passed 1 and missed 2, as the members' records say. None was of a superlattice. Undoped rutile TiO₂ is much too soft here. Its permittivity in r²SCAN+rVV10 is about 270 along a and 440 along c, against a measured 90 and 167 at room temperature, and 115 and 251 at 4 K (Samara and Peercy). So it probably turns polar too readily with strain or dopants. In PBEsol even the stress-free crystal distorts, by its vibration at (½, ½, ¼), which the real one doesn't."], "members": [{"note": "By formal charges, its ions' shifts give a polarisation in µC/cm² of 7.3 in r²SCAN+rVV10, 7.9 in PBEsol and 5.2 in the LDA. Its own record lists a doubt.", "r²SCAN+rVV10": 4.4, "LDA": 9.1}, {"note": "By formal charges, its ions' shifts give a polarisation in µC/cm² of 21.2 in r²SCAN+rVV10, 23.2 in PBEsol and 20.2 in the LDA. Its own record lists a doubt.", "r²SCAN+rVV10": 23.2, "PBEsol": 23.3, "LDA": 23.0}]}, {"quantity": "the permittivity between fields of ±1 MV/cm normal to the layers", "methods_and_checks": ["DFT in VASP at 0 K, in small ordered cells, from structures that the learned potential PET-MAD proposed. Each functional has its own relaxations. Of the checks against measurements that bear on such cells, r²SCAN+rVV10 passed none and missed 1, as the members' records say. None was of a superlattice."], "members": [{"note": "Its own record lists a doubt.", "r²SCAN+rVV10": 77.1, "PBEsol": 84.7, "LDA": 67.4}, {"note": "Its own record lists a doubt.", "r²SCAN+rVV10": 44.1, "PBEsol": 45.4, "LDA": 44.1}]}, {"quantity": "the gap, in eV", "methods_and_checks": ["DFT in VASP at 0 K, in small ordered cells, from structures that the learned potential PET-MAD proposed. Each functional has its own relaxations, but for the hybrids and any G₀W₀, which are on the r²SCAN+rVV10 structures. Of the checks against measurements that bear on such cells, HSE06 passed 1 and missed none, as the members' records say. None was of a superlattice."], "members": [{"note": "Its own record lists a doubt.", "r²SCAN+rVV10": 2.68, "PBEsol": 2.33, "LDA": 2.27, "HSE06": 3.88, "dielectric-dependent hybrid": 3.77}, {"note": "Its own record lists a doubt.", "r²SCAN+rVV10": 2.66, "PBEsol": 2.32, "LDA": 2.28, "HSE06": 3.84, "dielectric-dependent hybrid": 3.8}]}]}